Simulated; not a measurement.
{"material": "amorphous SiO₂", "defect": "interstitial H", "method": "These results are calculated by density functional theory, in the hybrid HSE06 unless a key names another functional. The film is modelled by 6 periodic cells, with no surface, which were chosen from 12 for a low energy, a wide gap and few dangling bonds. First the learned potential PET-MAD-S 1.6 quenched them from the melt at about 80 K/ps, with springs to keep hot anions from pairing. r²SCAN then aged each by keeping whichever of over 100 local disturbances lowered it, and r²SCAN+rVV10 relaxed it to zero stress. Plain r²SCAN then relaxed its atoms once more. Each site is a random hollow of a cell. The film only relaxes about the defect, and isn't melted or annealed with it, so an impurity that was there during growth may be bonded otherwise. The search can move the defect by a bond or more, and to another place at each charge. Our plane-wave PAW DFT code relaxed each charge at fixed volume and spin, first in r²SCAN (500 eV) from distorted starts and from the neighbouring charges' structures, and then in HSE06 (450 eV) from the best of those, at the k-point (¼, ¼, ¼), with Γ too for the band edges. Spin–orbit coupling and zero-point motion are left out. Charged cells have Kumagai and Oba's correction, and vertical levels that of Gake et al., both in our own code, with the film's dielectric constants from perturbation theory in r²SCAN, at Γ in one to three of its cells.", "known_error": "In our tests, mostly on vacancies, H and main-group guests in oxides and nitrides, a site's thermodynamic level in HSE06 moved by 0.05 eV in VASP at the same structures (root mean square), by 0.2 in a cell four times as large, and by 0.2 with 60% more starts, which moved a mean of six sites by 0.1. Most hardly moved, and a few by 1 eV or more. Those starts moved HSE06's vertical levels by 0.4 eV, and formation energies in both HSE06 and r²SCAN by 0.2, apart from two sites in Si₃N₄. Where we compared them, HSE06's gaps of such cells lay from about 1.5 eV under measured ones (SiO₂ and AlN) to about 1 over (Nb₂O₅), so whether a level near an edge is in a real film's gap isn't settled.", "check_against_measurements": "In HSE06, eleven vertical levels in amorphous oxides were 0.9 eV from measured absorption, photoemission and detrapping energies (root mean square), which misses our bar of 0.6, though an absorption also has the attraction that these leave out. The error in a change was 1.2 eV, against 2.1 for predicting none. HSE06's thermodynamic levels in two silicate glasses failed against redox potentials in melts: under 80% of pairs were in order, and changes were worse than predicting none. A melt compensates each charge and these cells don't, and the errors follow the defect's charge, by about 1 eV for each unit.", "warnings": ["Some of these results are doubtful; see the notes after them."], "definitions": "A level is the Fermi level at which two relaxed charges are equal in energy, whatever barrier lies between them. A vertical level keeps the atoms of its first charge, and has no attraction between electron and hole. Each method's edges are its own highest filled and lowest empty levels of the same cell with nothing added. They can be tail states, and they and the film's own traps can lie on the miscoordinated atoms that a fast quench leaves. U is the level at which a charge gains an electron less that at which it loses one. It is given only at sites where every carrier is on or beside the defect, so its mean needn't be the difference of the mean levels. A carrier counts as spread if under about half of it lies in a sphere of 15 atoms' volume. So small a cell can't hold a shallow, hydrogen-like state. A state with no unpaired electron is spin-restricted. Each method has its own state of each charge, which is the lowest that it found, except that one with a spread carrier has to be 0.7 eV lower to count, and one with a carrier trapped elsewhere 0.5 eV. Charges that weren't tried can be lower, as the film itself can trap further carriers. A bond is any contact within 0.45 Å of the covalent radii's sum that no third atom bridges at over 80°. Formation energies have the Fermi level at the method's own valence edge, and exchange atoms with H₂ molecules. They leave out what the glass itself gained, where undoing the defect shows a gain. An atom's spin or share is that in its Voronoi cell.", "charges_tried": ["+1", "0", "−1"], "site": "5 of 12", "place_angstrom": [6.03, 1.6, 4.73], "the_host_cells_atoms_by_number_of_bonds_in_r2scan": {"O": {"2": 72}, "Si": {"4": 36}}, "structure_before_relaxing_made_from_the_r2scan_host": {"lattice_angstrom": [[11.877, -0.06, -0.297], [-0.068, 11.385, -0.465], [-0.317, -0.476, 11.243]], "positions_angstrom": {"O1": [5.76, 6.25, 10.24], "O2": [6.48, -0.36, 7.38], "O3": [9.84, 4.15, 0.96], "O4": [4.8, 6.81, 7.69], "O5": [5.25, 3.54, -0.12], "O6": [11.4, 9.49, 7.95], "O7": [1.22, 1.02, 10.57], "O8": [0.94, 4.47, 8.99], "O9": [3.06, 2.71, 9.34], "O10": [4.76, 6.53, 3.7], "O11": [6.75, 5.13, 1.15], "O12": [8.39, 1.08, 6.36], "O13": [3.46, 5.29, 9.33], "O14": [11.2, 0.19, 5.59], "O15": [4.84, 10.05, 8.8], "O16": [8.43, 9.53, -0.23], "O17": [0.31, 7.93, 6.27], "O18": [10.52, 5.15, 7.31], "O19": [1.69, 4.62, 3.09], "O20": [1.73, 10.85, 5.32], "O21": [11.64, 9.66, 3.37], "O22": [7.74, 4.56, 10.16], "O23": [7.79, 10.16, 4.8], "O24": [3.38, 1.71, 6.04], "O25": [1.14, 8.69, 1.66], "O26": [3.09, -0.08, 7.99], "O27": [7.16, 10.96, 9.42], "O28": [11.54, 10.78, 1.01], "O29": [11.13, 3.67, 3.34], "O30": [5.88, 9.14, 3.41], "O31": [1.48, 3.14, 5.09], "O32": [8.21, 7.13, 0.59], "O33": [2.55, 6.49, 1.58], "O34": [5.38, 1.32, 9.15], "O35": [4.0, 4.14, 4.92], "O36": [0.9, 0.68, 3.74], "O37": [10.39, 8.42, 1.27], "O38": [9.08, 2.22, 2.79], "O39": [0.43, 2.06, 1.6], "O40": [10.5, 5.2, 9.89], "O41": [5.85, 4.47, 8.34], "O42": [8.43, 3.48, 5.41], "O43": [0.14, 6.98, 8.76], "O44": [8.76, 6.06, 5.4], "O45": [2.18, 11.55, 1.0], "O46": [9.72, 10.61, 9.69], "O47": [0.37, 5.49, 5.24], "O48": [2.37, 10.06, 9.78], "O49": [11.27, 2.87, 10.47], "O50": [2.61, 6.65, 6.09], "O51": [4.87, 4.12, 2.52], "O52": [2.78, 4.05, 7.15], "O53": [8.74, 4.79, 3.16], "O54": [9.83, 7.63, 7.18], "O55": [2.08, 3.88, 0.6], "O56": [8.58, 0.67, 0.89], "O57": [3.46, 8.61, 2.96], "O58": [8.94, 10.24, 7.17], "O59": [8.21, 9.15, 2.38], "O60": [2.93, 8.65, 7.65], "O61": [7.23, 0.16, 3.11], "O62": [4.5, 8.36, 5.51], "O63": [6.49, 4.88, 4.53], "O64": [12.04, 5.45, 0.88], "O65": [10.86, 0.6, 8.24], "O66": [10.53, 2.55, 6.63], "O67": [8.22, 3.13, 7.99], "O68": [8.02, 5.79, 7.86], "O69": [1.38, 7.4, 3.87], "O70": [1.12, 1.52, 7.31], "O71": [4.06, 1.26, -0.15], "O72": [6.72, 2.42, 1.75], "Si73": [2.38, 0.64, 6.76], "Si74": [1.17, 6.89, 5.38], "Si75": [8.08, 4.83, 4.62], "Si76": [5.0, 4.93, 3.92], "Si77": [8.91, 2.57, 6.63], "Si78": [0.38, 11.02, 4.43], "Si79": [1.68, 5.13, 1.58], "Si80": [2.34, -0.01, 11.17], "Si81": [4.96, 5.73, 8.9], "Si82": [11.41, 1.22, 6.86], "Si83": [0.97, 2.71, 0.21], "Si84": [2.16, 7.78, 2.51], "Si85": [0.64, 4.23, 4.26], "Si86": [2.52, 4.12, 8.73], "Si87": [3.27, 9.99, 8.44], "Si88": [7.87, 1.35, 2.16], "Si89": [11.62, 9.34, 1.76], "Si90": [11.41, 7.98, 7.39], "Si91": [5.91, 3.77, 1.33], "Si92": [10.19, 10.55, 8.15], "Si93": [8.62, 11.03, -0.79], "Si94": [7.47, 4.44, 8.57], "Si95": [5.99, -0.18, 8.91], "Si96": [4.7, 8.15, 3.91], "Si97": [9.28, 6.15, 6.92], "Si98": [3.75, 7.59, 6.74], "Si99": [-0.37, 5.43, 8.9], "Si100": [9.73, 3.69, 2.53], "Si101": [0.83, 0.6, 2.14], "Si102": [4.27, 1.99, 10.14], "Si103": [7.25, 6.03, -0.09], "Si104": [7.87, 10.96, 6.2], "Si105": [8.8, 8.56, 1.0], "Si106": [10.65, 4.21, 11.17], "Si107": [7.23, 10.04, 3.3], "Si108": [2.95, 3.27, 5.77], "H109": [6.03, 1.6, 4.73]}}, "gap_in_hse06_ev": 7.45, "gap_in_r2scan_ev": 6.3, "levels": [{"charges": "+1/0", "above_valence_edge_in_hse06_ev": 5.01, "below_conduction_edge_in_hse06_ev": 2.44, "above_valence_edge_in_r2scan_ev": 3.85}, {"charges": "0/−1", "above_valence_edge_in_hse06_ev": 3.83, "below_conduction_edge_in_hse06_ev": 3.62, "above_valence_edge_in_r2scan_ev": 3.14}, {"charges": "+1/−1", "above_valence_edge_in_hse06_ev": 4.42, "below_conduction_edge_in_hse06_ev": 3.03, "above_valence_edge_in_r2scan_ev": 3.49}], "vertical_levels": [{"from_charge": "0", "to_charge": "+1", "above_valence_edge_in_hse06_ev": -1.34, "below_conduction_edge_in_hse06_ev": 8.78, "notes_on_hse06": ["Here it lies within the valence band."]}, {"from_charge": "0", "to_charge": "−1", "above_valence_edge_in_hse06_ev": 7.18, "below_conduction_edge_in_hse06_ev": 0.27}, {"from_charge": "−1", "to_charge": "0", "above_valence_edge_in_hse06_ev": 1.4, "below_conduction_edge_in_hse06_ev": 6.05}], "u_by_charge_in_hse06_ev": {"0": -1.18}, "states_in_hse06": [{"charge": "+1", "unpaired_electrons": 0, "carriers": "on or beside the defect", "lowest_of_the_charges_tried_at_fermi_levels": "below 4.42 eV", "formation_energy_in_hse06_ev": -2.73, "formation_energy_in_r2scan_ev": -1.8, "correction_included_in_hse06_ev": 0.44, "bonds_of_the_added_H": "O at 0.97 Å", "other_minima": [{"uncorrected_energy_over_this_in_hse06_ev": 0.08, "unpaired_electrons": 0}], "unpaired_electrons_tried_in_either_method": [0], "starts": {"HSE06": 2, "r²SCAN": 25}, "largest_force_ev_per_angstrom": 0.033, "relaxed_positions_of_atoms_that_moved_over_0.15_angstrom": {"O72": [6.86, 2.52, 1.8], "H109": [9.73, 1.71, 3.47]}}, {"charge": "0", "unpaired_electrons": 1, "carriers": "on or beside the defect", "formation_energy_in_hse06_ev": 2.28, "formation_energy_in_r2scan_ev": 2.05, "bonds_of_the_added_H": "none", "atoms_with_most_spin": [{"atom": "H109", "spin": 0.96}], "other_minima": [{"uncorrected_energy_over_this_in_hse06_ev": -0.21, "unpaired_electrons": 1, "carriers": "some trapped elsewhere in the film"}], "unpaired_electrons_tried_in_either_method": [1], "starts": {"HSE06": 2, "r²SCAN": 38}, "largest_force_ev_per_angstrom": 0.005, "relaxed_positions_of_atoms_that_moved_over_0.15_angstrom": {"H109": [5.26, -1.74, 0.92]}}, {"charge": "−1", "unpaired_electrons": 0, "lowest_of_the_charges_tried_at_fermi_levels": "above 4.42 eV", "formation_energy_in_hse06_ev": 6.11, "formation_energy_in_r2scan_ev": 5.19, "correction_included_in_hse06_ev": 0.44, "bonds_of_the_added_H": "Si at 1.48 Å", "unpaired_electrons_tried_in_either_method": [0], "starts": {"HSE06": 2, "r²SCAN": 20}, "largest_force_ev_per_angstrom": 0.014, "relaxed_positions_of_atoms_that_moved_over_0.15_angstrom": {"O3": [9.87, 4.32, 0.94], "O10": [4.46, 6.31, 3.83], "O20": [1.62, 10.76, 5.39], "O23": [7.51, 10.18, 4.75], "O24": [3.29, 1.58, 6.06], "O29": [11.18, 3.82, 3.28], "O30": [6.19, 8.42, 3.56], "O35": [4.08, 3.88, 4.93], "O38": [9.28, 2.29, 2.66], "O50": [2.57, 6.6, 6.23], "O59": [8.04, 9.27, 2.24], "O61": [7.58, 0.29, 3.18], "O72": [6.89, 2.46, 1.69], "Si88": [8.04, 1.37, 2.14], "Si92": [10.09, 10.54, 8.04], "Si96": [4.76, 7.93, 3.95], "Si104": [7.73, 10.94, 6.11], "Si107": [6.92, 10.03, 3.2], "H109": [5.65, -0.88, 3.27]}}], "notes_on_the_results": {"warnings": ["HSE06 often shares a hole between two O in silica, as at five of our six sites of Al there, where spin resonance finds it on one."]}}